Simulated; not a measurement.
{"formula": "Zn3(VO)2(PO4)4", "space_group": "Fmm2", "property": "electric field gradients and quadrupole couplings", "method": {"name": "r²SCAN", "program": "dft", "known_error": "In our tests on 74 crystals, 83 quadrupole couplings of various elements lay typically 10% from the measured ones, and within 25% four times in five, though small ones can be far off."}, "notes": ["The gradients are for atoms at rest. Vzz is the tensor's principal value of largest size. A coupling is the size of eQVzz/h, for the isotope's tabulated quadrupole moment Q (Stone, IAEA, INDC(NDS)-0833, 2021). A site's number counts its element's sites in the structure's order.", "The remaining notes are on the crystal's structure and ground state.", "The gap in r²SCAN is typically 20 to 30% too narrow, by our tests."], "caution": "Some of these results are doubtful; see the notes after them.", "values": {"sites": {"Zn1": {"Vzz_1e21_V_per_m2": 1.92, "asymmetry": 0.47, "isotope": "67Zn", "quadrupole_coupling_size_MHz": 5.65, "highest_NQR_line_MHz": 1.63}, "Zn2": {"Vzz_1e21_V_per_m2": -3.0, "asymmetry": 0.62, "isotope": "67Zn", "quadrupole_coupling_size_MHz": 8.84, "highest_NQR_line_MHz": 2.49}, "V": {"Vzz_1e21_V_per_m2": -2.08, "asymmetry": 0.97, "Vzz_axis": "at 90° to its shortest bond (to O)", "isotope": "51V", "quadrupole_coupling_size_MHz": 2.61, "highest_NQR_line_MHz": 0.504}, "P1": {"Vzz_1e21_V_per_m2": -5.19, "asymmetry": 0.47}, "P2": {"Vzz_1e21_V_per_m2": -2.17, "asymmetry": 0.22}, "O1": {"Vzz_1e21_V_per_m2": 1.07, "asymmetry": 0.54, "isotope": "17O", "quadrupole_coupling_size_MHz": 0.663, "highest_NQR_line_MHz": 0.189}, "O2": {"Vzz_1e21_V_per_m2": 10.5, "asymmetry": 0.02, "isotope": "17O", "quadrupole_coupling_size_MHz": 6.47, "highest_NQR_line_MHz": 1.94}, "O3": {"Vzz_1e21_V_per_m2": 11.3, "asymmetry": 0.03, "isotope": "17O", "quadrupole_coupling_size_MHz": 7.0, "highest_NQR_line_MHz": 2.1}, "O4": {"Vzz_1e21_V_per_m2": 8.58, "asymmetry": 0.82, "isotope": "17O", "quadrupole_coupling_size_MHz": 5.31, "highest_NQR_line_MHz": 1.45}, "O5": {"Vzz_1e21_V_per_m2": 10.0, "asymmetry": 0.21, "isotope": "17O", "quadrupole_coupling_size_MHz": 6.2, "highest_NQR_line_MHz": 1.85}, "O6": {"Vzz_1e21_V_per_m2": -8.64, "asymmetry": 0.88, "isotope": "17O", "quadrupole_coupling_size_MHz": 5.35, "highest_NQR_line_MHz": 1.44}, "O7": {"Vzz_1e21_V_per_m2": 10.2, "asymmetry": 0.47, "isotope": "17O", "quadrupole_coupling_size_MHz": 6.29, "highest_NQR_line_MHz": 1.81}}}, "structure": {"cell": {"a": 12.156, "b": 12.318, "c": 9.282}, "sites": [["Zn", "4a", 0, 0, 0], ["Zn", "8c", 0, 0.1189, 0.3936], ["V", "8b", 0.25, 0.25, 0.2121], ["P", "8c", 0, 0.1889, 0.7411], ["P", "8d", 0.1954, 0, 0.2383], ["O", "8b", 0.25, 0.25, 0.0437], ["O", "8c", 0, 0.1161, 0.8673], ["O", "8c", 0, 0.1416, 0.5935], ["O", "8d", 0.1109, 0, 0.3637], ["O", "8d", 0.1398, 0, 0.0939], ["O", "16e", 0.0985, 0.2274, 0.2623], ["O", "16e", 0.2318, 0.1027, 0.7586]], "relaxed_in": "r²SCAN", "starting_structure": "a calculated one from the Materials Project"}, "ground_state": {"method": "r²SCAN", "program": "dft", "energy_above_hull_meV_per_atom": 48, "magnetic_order": "none"}, "notes_on_the_results": {"notes": ["By Löwdin's projections, V's d orbitals hold 3.15 electrons, and dxy + dx²−y² − (dxz + dyz)/2 − dz² is +0.18, with z along the axis of Vzz. These counts move charge from anions to cations, so they compare only between sites with like neighbours, and to about 0.03 electron. A positive imbalance makes Vzz more positive, but uneven p orbitals, which aren't counted, often outweigh it.", "Where the asymmetry is near 1, Vzz's sign and axis say little.", "The remaining notes are on the crystal's structure and ground state.", "The crystal's relaxation began in space group Cm with 27 atoms in the primitive cell, and ended within 0.03 Å of the higher symmetry of space group Fmm2."]}, "run_times": {"this_property": ["r²SCAN single point with electric field gradients (27 atoms, 108 k-points): 24 s on 16 vCPUs (Intel Xeon).", "r²SCAN single point (27 atoms, 108 k-points): 17 s on 16 vCPUs (AMD EPYC).", "Together these used 11 vCPU-minutes."]}}